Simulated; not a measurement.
{"formula": "Ba3Ti3O6(BO3)2", "space_group": "P-62m", "property": "band gap's change with temperature", "method": {"name": "the non-adiabatic theory of Allen, Heine and Cardona, with r²SCAN's electrons and harmonic phonons from displaced atoms in a supercell", "program": "VASP 6.6.1, with our DFT code for the Born charges and the electronic permittivity; phonopy 4.13.0 to test the phonons; and our own scripts for the force constants", "known_error": "In our tests on tetrahedral group IV, III–V and II–VI semiconductors, 12 slopes near 300 K were typically 12% off measurement, mostly too gentle, and 15 zero-point shifts 40% off (most against the values in Miglio et al., arXiv:2011.12765), mostly too large in size, but other crystals may err far more: in LiH the method missed nearly all of the gap's measured fall from 0 to 300 K."}, "notes": ["The remaining notes are on the crystal's structure and ground state.", "The gap in r²SCAN is typically 20 to 30% too narrow, by our tests."], "values": {"slope_at_300_K_meV_per_K": null, "zero_point_shift_meV": null, "shift_at_300_K_meV": null}, "structure": {"cell": {"a": 8.8, "c": 3.814}, "sites": [["Ba", "3f", 0.4041, 0, 0], ["Ti", "3g", 0.7657, 0, 0.5], ["B", "2d", "1/3", "2/3", 0.5], ["O", "3f", 0.7363, 0, 0], ["O", "3g", 0.1855, 0, 0.5], ["O", "6k", 0.1858, 0.6813, 0.5]], "relaxed_in": "r²SCAN", "starting_structure": "a measured one from the Crystallography Open Database"}, "ground_state": {"method": "r²SCAN", "program": "our DFT code", "energy_above_hull_meV_per_atom": 14, "band_gap_eV": 2.64, "magnetic_order": "none"}, "notes_on_the_results": {"notes": ["No shift is given. In r²SCAN it has an imaginary phonon, of 14i meV, at Γ, so there are no harmonic vibrations to average over. Anharmonicity, which is left out, may still hold a warm crystal in this structure."]}, "run_times": {"this_property": ["Our DFT code, r²SCAN single point (20 atoms, 63 k-points): 11 s on 4 vCPUs (AMD EPYC).", "Our DFT code, r²SCAN DFPT permittivity and Born charges with their ground state (20 atoms, 63 k-points, further k-points of its own for the field's response): 19 s on 16 vCPUs (AMD EPYC).", "The learned potential PET-OMAD, relaxation, and quasi-harmonic phonons in supercells (20-atom unit cell): 4.1 min on 4 vCPUs (AMD EPYC).", "The learned potential PET-MAD, relaxation, and quasi-harmonic phonons in supercells (20-atom unit cell): 4.7 min on 4 vCPUs (AMD EPYC)."]}}